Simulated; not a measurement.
{"material": "amorphous SiO₂/largely crystalline HfO₂ with an oxide layer of 75% V and 25% Nb", "family": "dipole layers between amorphous silica and largely crystalline hafnia", "design": {"dopant": "V", "codopant": "Nb", "share": 25}, "added_cations_1e14_per_cm2": {"Nb": 1.81, "V": 5.44}, "method": "Learned potentials made this structure. NEP89 quenched the two films, and PET-MAD relaxed them, and then, with every mass set to 25 u, melted the middle of the stack at 5000 K, held it at 3200 K for 4.5 ps, cooled it to 1400 K in 9 ps and then to 100 K, and relaxed it. r²SCAN at 500 eV (PAW, Γ point, dipole correction) then relaxed it for up to 12 steps, towards 0.12 eV/Å. Atoms tagged 0 stayed where the potentials put them, and those tagged 2 moved as one body. The undoped stacks' and crystalline oxides' values were calculated beforehand in the DFT code, with the same PAW files. A threshold shift is the vacuum step of a blank, which is the same stack with a layer of HfO₂, less this stack's.", "check_against_measurements": "This method missed its check: for six elements, differences between mean shifts were 0.32 V off, where 0.25 was allowed and predicting no change gives 0.44. That supports a large change's direction, and not its size. The other quantities are unchecked. No measured shift was compared for Nb. No measured shift was compared for V.", "limits": "There is no silicon channel, gate metal or fixed charge, and the layer was put at the interface by hand. The potentials have no explicit long-range electrostatics. PET-MAD's energies favour large dipoles more than r²SCAN's do, so it probably exaggerates differences between layers. The slab's free faces can set its gap. The melt's height is fixed by an assumed volume for each oxide, which the added thickness mostly repeats.", "note": "This is one small glass. Its step scatters from glass to glass by 0.6 to 1.2 V, depending on the layer, so only the mean of many is a prediction. A state's shares are as the DFT code divides it among the atoms, and another division would give other shares.", "zero_of_the_shifts": "The blank only adds HfO₂ to HfO₂, which should shift nothing, yet its vacuum step lies 0.26 ± 0.05 V from that of the stack with no layer, for an unknown cause. So the zero of these shifts is unsure by about that much, and those from the blank were mostly more negative than the measured ones.", "threshold_shift_of_all_cells_V": {"mean": -0.271, "standard_error": 0.072, "cells": 125, "mean_from_the_stack_with_no_layer": -0.012}, "r2SCAN": {"vacuum_step_hafnia_less_silica_eV": -0.979, "slab_gap_eV": 1.521, "highest_filled_state_shares": {"O": 0.96, "Si": 0.0, "Hf": 0.04, "V": 0.0, "Nb": 0.0}, "lowest_empty_state_shares": {"O": 0.25, "Si": 0.0, "Hf": 0.01, "V": 0.74, "Nb": 0.0}, "threshold_shift_V": -0.851, "largest_force_left_eV_per_angstrom": 0.099, "dopants": {"Nb": {"effective_coordination_number": 4.52, "oxygen_bond_angstrom": 1.898, "share_of_its_oxygens_on_Si": 0.1, "share_of_its_oxygens_on_Hf": 0.8}, "V": {"effective_coordination_number": 3.89, "oxygen_bond_angstrom": 1.719, "share_of_its_oxygens_on_Si": 0.15, "share_of_its_oxygens_on_Hf": 0.5}}, "Si_O_Si_bridges": 45, "oxygens_on_one_Si": 6, "O_O_bonds": 0}, "structure_from_the_learned_potentials": {"cell_angstrom": [10.5, 10.5, 30.0], "elements": "O O Si O O Si O O O O Si Si O Si O O Si Si Si O Si O O O Si Si O O O O Si Si O O O O Si O O O O O Si O Si Si O Si O O O O Si O O O O O O O O Si O Si Si Si O O Si O O O O O Hf O O O O O O Hf Hf Hf Hf O Hf Hf O O O O O O O Hf O Hf O O O O O O Hf O Hf Hf O O Hf O Hf O O O O O Hf Hf Hf O O Hf O O O Hf O O O Hf Hf O O Hf O O O O Hf Hf O O O V V O O O V Nb O O V V Nb O O O O O O O V O O O O O O O", "tags": "1001110011011110011100101001010001101000000101000011000101100111111101012112212121111221111122222121122112221122212211111111222211122122121122221111111111111111111111111111", "positions_angstrom": [[0.484, 5.428, 12.241], [4.109, 6.675, 7.488], [1.584, 4.051, 8.011], [2.59, 8.292, 15.166], [7.244, 6.96, 10.777], [1.199, 4.286, 11.253], [2.352, 7.379, 5.735], [8.678, 5.124, 7.628], [4.462, 1.38, 10.366], [8.749, 3.208, 9.67], [1.629, 8.667, 6.456], [7.825, 7.502, 12.2], [6.349, 4.639, 16.777], [1.462, 9.063, 9.586], [5.811, 10.458, 12.203], [1.655, 8.47, 8.082], [7.398, 9.168, 8.544], [3.831, 8.13, 10.944], [5.412, 9.207, 13.171], [10.063, 0.624, 18.932], [3.836, 0.393, 6.313], [2.869, 3.189, 7.543], [6.134, 1.827, 15.877], [0.127, 3.354, 7.847], [10.041, 5.932, 13.522], [7.943, 5.652, 6.264], [7.91, 9.407, 5.444], [10.424, 9.236, 10.002], [6.96, 10.434, 7.624], [2.864, 0.48, 15.655], [5.672, 6.67, 7.908], [6.789, 10.482, 6.003], [5.194, 10.15, 5.763], [2.146, 0.05, 9.666], [3.486, 1.184, 12.765], [5.534, 3.272, 6.67], [9.154, 9.795, 10.826], [0.074, 8.82, 5.968], [6.182, 8.06, 8.604], [6.534, 6.389, 6.577], [7.602, 4.289, 5.392], [2.514, 9.981, 6.061], [3.943, 3.288, 6.314], [4.371, 9.316, 9.947], [9.007, 8.393, 6.17], [4.897, 1.256, 11.925], [3.984, 0.674, 7.919], [2.973, 6.073, 6.482], [8.116, 2.613, 7.295], [3.692, 1.853, 5.559], [0.249, 2.984, 11.292], [1.593, 4.495, 9.666], [9.042, 3.619, 8.143], [3.614, 4.779, 5.66], [7.008, 1.477, 5.359], [4.597, 6.725, 10.686], [8.846, 6.849, 5.617], [2.566, 3.839, 12.056], [8.23, 3.012, 12.141], [8.65, 8.45, 7.768], [5.913, 5.393, 8.876], [3.754, 0.244, 9.453], [9.328, 0.863, 11.145], [9.256, 2.48, 11.038], [6.816, 3.647, 12.573], [6.008, 5.925, 10.473], [8.879, 8.749, 12.04], [6.233, 4.748, 11.533], [7.038, 2.917, 6.129], [7.794, 9.723, 9.963], [1.665, 5.462, 7.233], [5.655, 2.53, 12.495], [0.473, 5.962, 24.635], [1.31, 6.389, 16.57], [8.711, 6.058, 19.132], [8.113, 7.703, 22.626], [5.393, 0.708, 22.821], [10.272, 4.73, 18.225], [8.158, 2.451, 24.58], [1.786, 9.355, 20.652], [0.468, 2.462, 24.64], [5.85, 7.686, 20.475], [0.506, 7.705, 20.639], [8.718, 2.444, 19.183], [3.445, 5.683, 19.306], [0.466, 9.465, 24.641], [6.865, 4.202, 24.208], [3.357, 9.61, 19.47], [6.937, 7.205, 18.345], [7.357, 7.846, 15.608], [1.878, 6.788, 19.658], [7.137, 6.158, 20.605], [8.113, 4.2, 22.622], [8.157, 9.448, 24.586], [5.392, 4.208, 22.818], [1.615, 7.713, 24.212], [0.143, 0.71, 22.824], [0.659, 0.684, 20.676], [2.863, 7.719, 22.625], [4.69, 2.302, 21.038], [2.477, 9.279, 17.67], [8.113, 0.7, 22.628], [5.392, 7.711, 22.82], [8.568, 9.387, 17.283], [9.362, 8.093, 15.857], [0.14, 7.712, 22.825], [4.277, 2.458, 23.107], [6.864, 7.703, 24.21], [9.941, 2.312, 20.872], [1.253, 2.261, 13.84], [1.613, 0.712, 24.215], [8.162, 5.947, 24.581], [9.528, 2.457, 23.109], [2.296, 1.059, 19.597], [5.716, 2.456, 24.635], [2.909, 9.464, 24.585], [3.061, 5.831, 14.501], [9.221, 6.421, 16.914], [6.318, 4.268, 20.7], [4.863, 0.445, 16.247], [3.657, 2.545, 19.343], [2.413, 4.02, 19.491], [10.052, 4.9, 14.839], [6.124, 0.683, 20.523], [2.864, 4.211, 22.622], [2.914, 5.963, 24.576], [2.911, 2.466, 24.583], [9.53, 5.957, 23.108], [7.147, 9.284, 20.233], [7.878, 4.255, 19.282], [5.742, 9.423, 17.22], [9.526, 9.46, 23.112], [6.862, 0.703, 24.212], [4.722, 9.507, 21.03], [5.72, 5.956, 24.632], [4.281, 5.959, 23.103], [9.773, 6.097, 20.897], [0.142, 4.207, 22.824], [4.611, 5.954, 21.0], [7.53, 0.817, 18.944], [1.618, 4.21, 24.21], [4.276, 9.46, 23.11], [5.715, 9.456, 24.638], [2.863, 0.717, 22.628], [1.431, 3.705, 16.413], [0.094, 5.202, 16.621], [3.09, 6.693, 15.806], [2.237, 8.045, 10.608], [0.287, 9.6, 15.914], [6.586, 8.087, 13.078], [3.081, 3.7, 16.365], [7.203, 3.399, 15.944], [9.802, 9.58, 20.985], [3.763, 2.389, 17.248], [6.228, 7.832, 16.87], [1.965, 9.612, 16.087], [8.737, 9.717, 19.054], [7.04, 4.051, 14.111], [3.622, 3.313, 14.758], [3.467, 5.259, 17.138], [7.173, 2.415, 20.695], [8.6, 2.845, 17.1], [4.367, 7.763, 19.12], [4.077, 8.546, 12.496], [2.688, 2.649, 13.351], [9.712, 7.941, 19.08], [4.806, 7.127, 16.167], [10.304, 7.372, 14.252], [4.777, 0.62, 18.954], [5.16, 9.825, 14.64], [8.551, 6.212, 12.88], [5.03, 4.156, 19.206]]}, "structure_after_r2SCAN": {"cell_angstrom": [10.5, 10.5, 30.0], "elements": "O O Si O O Si O O O O Si Si O Si O O Si Si Si O Si O O O Si Si O O O O Si Si O O O O Si O O O O O Si O Si Si O Si O O O O Si O O O O O O O O Si O Si Si Si O O Si O O O O O Hf O O O O O O Hf Hf Hf Hf O Hf Hf O O O O O O O Hf O Hf O O O O O O Hf O Hf Hf O O Hf O Hf O O O O O Hf Hf Hf O O Hf O O O Hf O O O Hf Hf O O Hf O O O O Hf Hf O O O V V O O O V Nb O O V V Nb O O O O O O O V O O O O O O O", "tags": "1001110011011110011100101001010001101000000101000011000101100111111101012112212121111221111122222121122112221122212211111111222211122122121122221111111111111111111111111111", "positions_angstrom": [[0.597, 5.407, 12.135], [4.109, 6.675, 7.488], [1.584, 4.051, 8.011], [2.857, 8.258, 14.937], [7.324, 6.906, 10.727], [1.257, 4.217, 11.207], [2.352, 7.379, 5.735], [8.678, 5.124, 7.628], [4.538, 1.37, 10.322], [8.756, 3.205, 9.668], [1.629, 8.667, 6.456], [7.887, 7.462, 12.154], [6.753, 4.592, 16.743], [1.499, 9.051, 9.591], [5.932, 10.45, 12.142], [1.655, 8.47, 8.082], [7.398, 9.168, 8.544], [3.878, 8.14, 10.947], [5.521, 9.207, 13.128], [10.389, 0.573, 18.74], [3.836, 0.393, 6.313], [2.869, 3.189, 7.543], [6.421, 1.806, 15.827], [0.127, 3.354, 7.847], [10.169, 5.916, 13.399], [7.943, 5.652, 6.264], [7.91, 9.407, 5.444], [10.457, 9.204, 9.997], [6.96, 10.434, 7.624], [3.154, 0.49, 15.419], [5.672, 6.67, 7.908], [6.789, 10.482, 6.003], [5.194, 10.15, 5.763], [2.179, 0.041, 9.686], [3.541, 1.061, 12.675], [5.534, 3.272, 6.67], [9.188, 9.769, 10.81], [0.074, 8.82, 5.968], [6.182, 8.06, 8.604], [6.534, 6.389, 6.577], [7.602, 4.289, 5.392], [2.514, 9.981, 6.061], [3.943, 3.288, 6.314], [4.405, 9.311, 9.928], [9.007, 8.393, 6.17], [4.97, 1.215, 11.876], [3.984, 0.674, 7.919], [2.973, 6.073, 6.482], [8.116, 2.613, 7.295], [3.692, 1.853, 5.559], [0.255, 2.962, 11.283], [1.637, 4.459, 9.641], [9.042, 3.619, 8.143], [3.614, 4.779, 5.66], [7.008, 1.477, 5.359], [4.653, 6.738, 10.706], [8.846, 6.849, 5.617], [2.618, 3.713, 11.979], [8.215, 2.923, 12.114], [8.65, 8.45, 7.768], [5.913, 5.393, 8.876], [3.782, 0.236, 9.446], [9.375, 0.836, 11.111], [9.268, 2.448, 11.015], [6.825, 3.618, 12.54], [6.043, 5.914, 10.461], [8.917, 8.734, 12.031], [6.261, 4.718, 11.5], [7.038, 2.917, 6.129], [7.819, 9.703, 9.962], [1.665, 5.462, 7.233], [5.644, 2.516, 12.496], [0.777, 5.905, 24.41], [1.638, 6.324, 16.276], [9.015, 6.023, 18.916], [8.417, 7.647, 22.401], [5.697, 0.651, 22.596], [10.558, 4.753, 18.026], [8.462, 2.395, 24.356], [2.088, 9.294, 20.414], [0.772, 2.406, 24.415], [6.143, 7.643, 20.276], [0.833, 7.628, 20.429], [9.04, 2.398, 19.0], [3.787, 5.651, 19.038], [0.77, 9.408, 24.417], [7.169, 4.146, 23.983], [3.658, 9.559, 19.255], [7.261, 7.158, 18.11], [7.675, 7.877, 15.388], [2.212, 6.727, 19.438], [7.446, 6.135, 20.386], [8.417, 4.144, 22.398], [8.461, 9.392, 24.362], [5.696, 4.151, 22.593], [1.919, 7.657, 23.988], [0.447, 0.653, 22.599], [0.975, 0.628, 20.479], [3.167, 7.662, 22.401], [4.979, 2.203, 20.815], [2.855, 9.291, 17.414], [8.417, 0.643, 22.403], [5.696, 7.654, 22.595], [8.886, 9.385, 17.113], [9.656, 8.148, 15.659], [0.444, 7.656, 22.601], [4.581, 2.402, 22.882], [7.168, 7.647, 23.986], [10.273, 2.268, 20.672], [1.329, 2.144, 13.773], [1.917, 0.656, 23.991], [8.466, 5.891, 24.356], [9.832, 2.4, 22.885], [2.625, 1.01, 19.429], [6.02, 2.399, 24.41], [3.213, 9.408, 24.361], [3.486, 5.862, 14.177], [9.553, 6.476, 16.717], [6.648, 4.238, 20.504], [5.126, 0.466, 16.24], [3.959, 2.502, 19.129], [2.719, 3.988, 19.104], [10.195, 4.862, 14.698], [6.436, 0.649, 20.316], [3.168, 4.154, 22.397], [3.218, 5.906, 24.351], [3.215, 2.409, 24.359], [9.834, 5.9, 22.884], [7.452, 9.232, 20.034], [8.211, 4.209, 19.12], [6.105, 9.388, 17.076], [9.83, 9.403, 22.888], [7.166, 0.646, 23.988], [5.02, 9.473, 20.798], [6.024, 5.9, 24.407], [4.585, 5.903, 22.879], [10.09, 6.039, 20.679], [0.446, 4.151, 22.599], [4.912, 5.915, 20.77], [7.852, 0.776, 18.776], [1.922, 4.154, 23.986], [4.58, 9.403, 22.886], [6.019, 9.399, 24.414], [3.167, 0.66, 22.404], [1.614, 3.654, 16.262], [0.367, 5.207, 16.417], [3.428, 6.668, 15.515], [2.285, 8.039, 10.61], [0.6, 9.637, 15.699], [6.619, 8.018, 12.992], [3.262, 3.637, 16.23], [7.52, 3.367, 15.826], [10.112, 9.522, 20.775], [3.998, 2.3, 17.052], [6.546, 7.824, 16.661], [2.279, 9.619, 15.84], [9.058, 9.669, 18.89], [7.096, 4.067, 14.05], [3.713, 3.292, 14.607], [3.775, 5.212, 16.847], [7.474, 2.375, 20.512], [8.945, 2.782, 16.935], [4.692, 7.718, 18.888], [4.146, 8.599, 12.48], [2.761, 2.527, 13.267], [10.042, 7.896, 18.884], [5.104, 7.126, 15.96], [10.542, 7.343, 14.068], [5.091, 0.581, 18.669], [5.387, 9.82, 14.604], [8.658, 6.196, 12.823], [5.34, 4.097, 19.019]]}, "run_times": ["melt and quench of 2 cells with the learned potential PET-MAD, 64 runs (172 atoms): 3,737 to 7,446 s each on 4 vCPUs (AMD EPYC, Intel Xeon).", "r²SCAN relaxation, 128 runs (172 atoms): 113 to 1,363 s each on 16 vCPUs (AMD EPYC, Intel Xeon).", "HSE06 single point, 4 runs (172 atoms): 660 to 1,230 s each on 16 vCPUs (AMD EPYC, Intel Xeon)."]}